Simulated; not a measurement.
{"formula": "YPd3S4", "space_group": "Pm-3n", "property": "phonon spectrum", "method": {"name": "harmonic phonons by finite displacements in r²SCAN", "program": "The DFT code for the forces and phonopy 4.13 for the interpolation, with our own scripts for the force constants and sums", "known_error": "In our tests on crystals that r²SCAN makes metals without moments, the entropy at 298 K was typically 2% from the measured one and at worst 13% too low (13 crystals), the highest optical frequency at Γ, without any longitudinal shift, typically 4% and at worst 14% (14), and the zone's boundary wasn't tested."}, "notes": ["The force constants are from frozen waves at 4 distinct wavevectors, on a superlattice that is at least 13 Å across.", "The electrons are smeared by 0.15 eV, which weakens any anomaly that comes from the Fermi surface.", "The sums over the modes are given whether or not the crystal survives to each temperature, and leave out anharmonicity, thermal expansion and the electrons' part.", "The k-points can move a metal's low modes far: in our tests a denser mesh raised one by half in one metal, and made a large imaginary one real in another.", "An instability that the Fermi surface causes between the calculated wavevectors could be missed, as could a weak one to a uniform strain.", "The Debye temperature is that of a Debye spectrum with the same mean frequency, and can lie far from the usual one, which rests on the sound waves.", "The dispersion's lines are in the reciprocal axes of the conventional cell, and run from Γ up to the wave that doubles the primitive cell. A point with * is interpolated, which is least sure for the lowest branches, and can make a real mode imaginary."], "structure": {"cell": {"a": 6.672}, "sites": [["Y", "2a", 0, 0, 0], ["Pd", "6c", 0.25, 0, 0.5], ["S", "8e", 0.25, 0.25, 0.25]], "relaxed_in": "r²SCAN", "starting_structure": "a calculated one from the Materials Project"}, "values": {"has_imaginary_modes": false, "highest_frequency_cm-1": 371, "optical_frequencies_at_gamma_cm-1": [50, 65, 65, 65, 72, 72, 81, 81, 81, 105, 107, 107, 107, 116, 116, 116, 141, 141, 141, 178, 178, 178, 204, 204, 204, 205, 205, 205, 285, 287, 287, 319, 319, 319, 329, 329, 329, 333, 333, 333, 352, 352, 352, 371, 371], "frequencies_at_zone_boundary_cm-1": {"X": [41, 41, 66, 66, 73, 73, 80, 80, 89, 89, 90, 90, 96, 96, 111, 111, 119, 119, 131, 131, 143, 143, 164, 164, 186, 186, 205, 205, 205, 205, 257, 257, 298, 298, 308, 308, 328, 328, 334, 334, 337, 337, 337, 337, 354, 354, 358, 358], "M": [55, 60, 60, 61, 70, 70, 71, 75, 75, 87, 94, 94, 94, 112, 119, 119, 119, 121, 145, 145, 154, 157, 157, 171, 171, 175, 196, 199, 201, 203, 252, 252, 305, 314, 314, 317, 322, 327, 328, 328, 337, 337, 339, 342, 350, 350, 351, 353], "R": [75, 75, 75, 75, 75, 75, 89, 89, 89, 89, 89, 89, 106, 106, 106, 106, 141, 141, 141, 141, 141, 141, 173, 173, 204, 204, 204, 204, 204, 204, 228, 228, 326, 326, 326, 326, 326, 326, 336, 336, 336, 336, 336, 336, 336, 336, 336, 336]}, "dispersion_cm-1": {"(ζ, 0, 0)": {"ζ = 0": [0, 0, 0, 50, 65, 65, 65, 72, 72, 81, 81, 81, 105, 107, 107, 107, 116, 116, 116, 141, 141, 141, 178, 178, 178, 204, 204, 204, 205, 205, 205, 285, 287, 287, 319, 319, 319, 329, 329, 329, 333, 333, 333, 352, 352, 352, 371, 371], "ζ = 1/4*": [23, 23, 56, 61, 70, 72, 72, 75, 76, 83, 83, 91, 104, 104, 111, 113, 113, 114, 120, 137, 137, 138, 170, 182, 182, 193, 204, 204, 206, 206, 224, 278, 289, 292, 315, 323, 323, 323, 330, 330, 335, 335, 337, 347, 347, 353, 367, 367], "ζ = 1/2": [41, 41, 66, 66, 73, 73, 80, 80, 89, 89, 90, 90, 96, 96, 111, 111, 119, 119, 131, 131, 143, 143, 164, 164, 186, 186, 205, 205, 205, 205, 257, 257, 298, 298, 308, 308, 328, 328, 334, 334, 337, 337, 337, 337, 354, 354, 358, 358]}, "(ζ, ζ, 0)": {"ζ = 0": [0, 0, 0, 50, 65, 65, 65, 72, 72, 81, 81, 81, 105, 107, 107, 107, 116, 116, 116, 141, 141, 141, 178, 178, 178, 204, 204, 204, 205, 205, 205, 285, 287, 287, 319, 319, 319, 329, 329, 329, 333, 333, 333, 352, 352, 352, 371, 371], "ζ = 1/4*": [31, 45, 60, 66, 70, 74, 76, 78, 79, 85, 90, 94, 102, 104, 104, 116, 116, 117, 118, 132, 138, 151, 170, 177, 182, 188, 201, 203, 205, 205, 233, 272, 293, 296, 319, 319, 324, 326, 328, 331, 334, 334, 341, 343, 346, 351, 362, 363], "ζ = 1/2": [55, 60, 60, 61, 70, 70, 71, 75, 75, 87, 94, 94, 94, 112, 119, 119, 119, 121, 145, 145, 154, 157, 157, 171, 171, 175, 196, 199, 201, 203, 252, 252, 305, 314, 314, 317, 322, 327, 328, 328, 337, 337, 339, 342, 350, 350, 351, 353]}, "(ζ, ζ, ζ)": {"ζ = 0": [0, 0, 0, 50, 65, 65, 65, 72, 72, 81, 81, 81, 105, 107, 107, 107, 116, 116, 116, 141, 141, 141, 178, 178, 178, 204, 204, 204, 205, 205, 205, 285, 287, 287, 319, 319, 319, 329, 329, 329, 333, 333, 333, 352, 352, 352, 371, 371], "ζ = 1/4*": [51, 51, 63, 69, 69, 72, 72, 77, 89, 94, 96, 96, 99, 108, 108, 113, 113, 120, 120, 127, 145, 163, 171, 174, 174, 185, 202, 202, 205, 205, 237, 265, 299, 299, 323, 323, 324, 325, 329, 329, 335, 335, 340, 341, 346, 346, 359, 359], "ζ = 1/2": [75, 75, 75, 75, 75, 75, 89, 89, 89, 89, 89, 89, 106, 106, 106, 106, 141, 141, 141, 141, 141, 141, 173, 173, 204, 204, 204, 204, 204, 204, 228, 228, 326, 326, 326, 326, 326, 326, 336, 336, 336, 336, 336, 336, 336, 336, 336, 336]}}, "density_of_states": {"bin_width_cm-1": 20, "percent_of_modes": [0, 1, 2, 13, 9, 11, 6, 4, 6, 3, 8, 1, 2, 1, 2, 5, 16, 9, 1]}, "mean_frequency_cm-1": 197, "mean_frequency_by_element_cm-1": {"Y": 95, "Pd": 135, "S": 268}, "debye_temperature_of_the_mean_frequency_K": 377, "widest_gap_cm-1": 0, "zero_point_energy_meV_per_atom": 36.6, "vibrational_free_energy_meV_per_atom": {"50 K": 36, "100 K": 32, "200 K": 14, "298 K": -14, "600 K": -142, "1000 K": -371}, "vibrational_entropy_J_per_K_mol_atoms": {"50 K": 3.7, "100 K": 11.0, "200 K": 23.1, "298 K": 31.8, "600 K": 48.4, "1000 K": 61.0}, "isochoric_heat_capacity_J_per_K_mol_atoms": {"50 K": 7.0, "100 K": 14.0, "200 K": 20.6, "298 K": 22.8, "600 K": 24.4, "1000 K": 24.7}, "isochoric_specific_heat_at_298_K_J_per_g_K": 0.339, "mean_on_site_force_constant_N_per_m": {"Y": 53, "Pd": 155, "S": 150}, "rms_displacement_along_one_axis_at_298_K_Å": {"Y": 0.11, "Pd": 0.095, "S": 0.091}, "rms_displacement_along_one_axis_at_0_K_Å": {"Y": 0.047, "Pd": 0.04, "S": 0.049}}, "ground_state": {"method": "r²SCAN", "program": "dft", "energy_above_hull_meV_per_atom": 4, "magnetic_order": "none"}, "notes_on_the_results": {"notes": ["The zone's boundary is listed only where a wave doubles the cell. The softest mode there has 66% of its kinetic energy on Pd and 30% on S, and moves the atoms mostly across the wavevector. Pd moves furthest.", "The spectrum has no gap wider than 6 cm⁻¹."]}, "run_times": {"this_property": ["r²SCAN single point (16 atoms, 432 k-points): 20 s on 4 vCPUs (AMD EPYC).", "r²SCAN single point, 14 runs: from 49 s (16 atoms, 432 k-points) to 2.8 min (32 atoms, 6×6×6 k-mesh) on 16 vCPUs, summing to 24 min.", "phonopy, phonon spectrum and thermal properties from given force constants (16 atoms): 2 s on 4 vCPUs (AMD EPYC).", "phonopy, phonon density of states from given force constants (16 atoms): 2 s on 4 vCPUs (AMD EPYC).", "phonopy, phonon dispersion from given force constants (16 atoms): 2 s on 4 vCPUs (AMD EPYC).", "Together these used 6.3 vCPU-hours."]}}